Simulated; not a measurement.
{"formula": "Mg2AgAl", "space_group": "Pmmm", "property": "relaxed structure and formation energy", "method": {"name": "r²SCAN", "program": "dft", "known_error": "On alloys and other crystals with few anions or none in our tests, it missed measured formation enthalpies by 0.05 eV per atom and volumes by 1.5% on average. Its competing phases and elements may have used any of our builds. Put on one zero, their energies agreed within 0.13 meV per atom in nine of ten, but about one magnetic run in fifty ended in another state."}, "notes": ["A learned potential took the relaxation's first steps, and DFT finished it. No distortion of lower symmetry was looked for, except any that an order of spins or orbitals brings, so the crystal may be unstable against one.", "The hull is built from a list of measured and predicted phases of these elements, in the same method. Most of those were relaxed by a learned potential and then loosely by DFT, which in a few left the potential's cell as it was.", "In our tests the cohesive energies of 22 transition metals missed by 0.4 eV per atom on average, and a compound carries its elements' errors in proportion.", "The states at the Fermi level are averaged over about 0.1 eV.", "The formation energy is relative to hcp Mg, fcc Ag and fcc Al."], "structure": {"cell": {"a": 3.175, "b": 3.777, "c": 6.169}, "sites": [["Mg", "2q", 0, 0, 0.244], ["Ag", "1f", 0.5, 0.5, 0], ["Al", "1h", 0.5, 0.5, 0.5]], "relaxed_in": "r²SCAN", "before_relaxation": {"source": "a calculated one from the Alexandria database", "space_group": "Pmmm", "cell": {"a": 3.108, "b": 3.939, "c": 6.201}, "sites": [["Mg", "2q", 0, 0, 0.2457], ["Ag", "1f", 0.5, 0.5, 0], ["Al", "1h", 0.5, 0.5, 0.5]]}}, "values": {"formation_energy_eV_per_atom": -0.067, "energy_above_hull_meV_per_atom": 67, "cohesive_energy_eV_per_atom": 2.54, "band_gap_eV": 0.0, "states_at_fermi_level_per_eV_per_atom": 0.31, "unenhanced_sommerfeld_coefficient_mJ_per_K2_per_mol_of_atoms": 0.74, "density_g_per_cm3": 4.12, "volume_Å3_per_atom": 18.49, "magnetic_order": "none", "dimensions_of_bonding": 3, "is_polar": false, "nearest_neighbours_Å": {"Mg–Ag": 2.89, "Mg–Al": 2.93}, "neighbours": {"Mg": "4 Ag at 2.89 Å, 4 Al at 2.93 Å and 4 Mg (1 at 3.01, 1 at 3.16 and 2 at 3.18 Å) [cuboctahedron]", "Ag": "8 Mg at 2.89 Å, 2 Al at 3.08 Å and 2 Ag at 3.18 Å [cuboctahedron]", "Al": "8 Mg at 2.93 Å, 2 Ag at 3.08 Å and 2 Al at 3.18 Å [cuboctahedron]"}, "lowest_mixture_of_other_formulas": [{"formula": "Mg3Ag2Al", "space_group": "Fd-3m", "share_of_atoms": 0.75, "formation_energy_eV_per_atom": -0.174, "structure_is_by_analogy": true}, {"formula": "Mg3Al2", "space_group": "P4_132", "share_of_atoms": 0.156, "formation_energy_eV_per_atom": -0.018, "structure_is_from": "OQMD"}, {"formula": "MgAl2", "space_group": "P6_3/mmc", "share_of_atoms": 0.094, "formation_energy_eV_per_atom": -0.012, "structure_is_from": "the Materials Project"}], "energy_above_that_mixture_meV_per_atom": 67}, "notes_on_the_results": {"notes": ["Another structure of this formula, one from Alexandria in space group Cmcm, lies 51 meV per atom below the crystal. That structure has a formation energy of −0.118 eV per atom and 18.9 Å³ per atom, and is listed with 8 atoms in its primitive cell. On its own mesh of k-points, that structure's gap is zero in r²SCAN.", "No lower state came from starting with parallel or opposed spins."]}, "run_times": {"relaxation_and_ground_state": ["The learned potential PET-MAD, first guess at the structure, which DFT may not use (4 atoms): 12 s on 4 vCPUs (Intel Xeon).", "r²SCAN single point, 11 runs: from 5 s (4 atoms, 448 k-points, light settings) to 27 s (8 atoms, 240 k-points, spin-polarised, light settings) on 4 vCPUs (Intel Xeon), summing to 2.4 min.", "r²SCAN relaxation (4 atoms, 500 k-points, 9 steps): 16 s on 4 vCPUs (Intel Xeon).", "r²SCAN relaxation (4 atoms, 2,816 k-points, 11 steps): 26 s on 16 vCPUs (Intel Xeon).", "r²SCAN single point with band energies (4 atoms, 600 k-points, bands at 471 k-points): 13 s on 4 vCPUs (Intel Xeon).", "Together these used 19 vCPU-minutes."]}}